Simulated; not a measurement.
{"formula": "Ti3CrIr12", "space_group": "P4/mmm", "property": "orbital make-up of the electronic states", "method": {"name": "r²SCAN, with Löwdin's projections of the states", "program": "our DFT code", "known_error": "In our tests on 61 crystals, our DFT code and VASP agreed within 0.05 eV on a centre and 1 point on a share nine times in ten, but another choice of orbitals often changes a share by 10 to 60% of itself, and typically moves a centre by 0.1 eV, or by 0.3 for an early metal's d and 0.7 for a metal's p."}, "notes": ["Our DFT code projects the states on free atoms' orbitals, made orthogonal by Löwdin's method, and our own script averages over energy, so counts and shares are approximate.", "A shell's centre is the mean energy of the middle 80% of its filled states, over all its element's atoms, and its marks are the means around their 10% and 90% points. Its count includes its share of the bonds, so a formally empty shell has one too.", "Energies are from the Fermi level, and states are counted down to −12 eV, or −17 for Ti 3d and Cr 3d. A shell may have gaps between its marks, so its centre is a mean and needn't be a level. Weight in a distant band can pull a mark far out, and the centre too.", "Densities of states are of both spins, and are converged to about 5%, except beside narrow peaks and in dips. Those at the Fermi level are averaged over about 0.1 eV, so beside a steep edge they take in its tail.", "The rest of the states lies in shells that aren't named, such as most elements' outer s, or in no orbital, as between the atoms. Most metals' empty p shells aren't projected on, so their neighbours' counts and shares take in part of that weight.", "These states are calculated without spin–orbit coupling, which would split Ir 5d.", "The remaining notes are on the crystal's structure and ground state.", "r²SCAN puts the magnetic metals Cr, Fe and Co too low in energy beside many of their compounds, so one that has been made can seem unstable, most of all where that element is among its competing phases.", "r²SCAN can give a metal moments that are too large, or that the real one lacks, and can choose the wrong order."], "caution": "The crystal's structure or ground state is in some doubt; see the notes after the results.", "values": {"filled_shells": {"Ti 3d": {"electrons_per_atom": 2.8, "centre_eV": -2.69, "lower_mark_eV": -5.9, "upper_mark_eV": -0.5}, "Cr 3d": {"electrons_per_atom": 5.0, "centre_eV": -2.47, "lower_mark_eV": -5.7, "upper_mark_eV": -0.6}, "Ir 5d": {"electrons_per_atom": 7.9, "centre_eV": -3.45, "lower_mark_eV": -6.0, "upper_mark_eV": -0.9}}, "states_at_the_fermi_level_per_eV_per_atom": 0.61, "mean_states_per_eV_per_atom_in_ranges_from_the_fermi_level": {"−1.5 to 0 eV": 1.05, "−0.3 to 0 eV": 0.68, "0 to 0.3 eV": 0.54, "0 to 1.5 eV": 0.55}, "shares_at_the_fermi_level_percent": {"Ir 5d": 73, "Ti 3d": 9, "Cr 3d": 7, "the rest": 11}, "states_at_the_fermi_level_per_eV_per_atom_of_its_element": {"Ti 3d": 0.29, "Cr 3d": 0.72, "Ir 5d": 0.59}}, "structure": {"cell": {"a": 3.837, "c": 15.371}, "sites": [["Ti", "1a", 0, 0, 0], ["Ti", "2g", 0, 0, 0.2491], ["Cr", "1b", 0, 0, 0.5], ["Ir", "1c", 0.5, 0.5, 0], ["Ir", "1d", 0.5, 0.5, 0.5], ["Ir", "2h", 0.5, 0.5, 0.252], ["Ir", "4i", 0, 0.5, 0.1261], ["Ir", "4i", 0, 0.5, 0.3785]], "relaxed_in": "r²SCAN", "starting_structure": "a calculated one from the Alexandria database"}, "ground_state": {"method": "r²SCAN", "program": "our DFT code", "energy_above_hull_meV_per_atom": 5, "magnetic_order": "antiferromagnetic", "kind_of_order_is_decided_in_this_method": false}, "notes_on_the_results": {"notes": ["Within 1.5 eV of the Fermi level the density of states, per eV and atom and averaged over about 0.1 eV, is highest (1.46) at −1.20 eV. Within 1.5 eV of the Fermi level it is lowest (0.48) at +0.40 eV.", "The remaining notes are on the crystal's structure and ground state.", "The magnetic order is undecided, since the lowest states are too close to rank with confidence."]}, "run_times": {"this_property": ["Our DFT code, r²SCAN single point with density of states (32 atoms, 243 k-points, 867-point k-mesh for the density of states, spin-polarised): 7.5 min on 16 vCPUs (Intel Xeon)."]}}